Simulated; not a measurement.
{"formula": "CoRuAsO6", "space_group": "P-31c", "property": "a calculation that gave no result", "of": {"calculation": "magnetocrystalline anisotropy", "settings": {"functional": "r2SCAN", "self-consistent": false}}, "method": {"name": "magnetocrystalline anisotropy, for the crystal as relaxed in r²SCAN+U (U = 2.3 eV on Co)", "program": "dft"}, "notes": ["The remaining notes are on the crystal's structure and ground state.", "r²SCAN+U can choose the wrong magnetic order, or give one to a crystal that really has none."], "caution": "The crystal's structure or ground state is in some doubt; see the notes after the results.", "structure": {"cell": {"a": 4.949, "c": 8.8}, "sites": [["Co", "2b", 0, 0, 0], ["Ru", "2c", "1/3", "2/3", 0.25], ["As", "2d", "2/3", "1/3", 0.25], ["O", "12i", 0.0163, 0.3642, 0.6349]], "relaxed_in": "r²SCAN+U (U = 2.3 eV on Co)", "starting_structure": "a calculated one from the Alexandria database"}, "ground_state": {"method": "r²SCAN+U", "program": "dft", "energy_above_hull_meV_per_atom": 32, "magnetic_order": "antiferromagnetic", "kind_of_order_is_decided_in_this_method": false}, "notes_on_the_results": {"notes": ["The anisotropy is not settled, since the spins' response to spin–orbit coupling comes out unstable. An unstable response may be the method's fault, or the calculated collinear order may be no minimum.", "The remaining notes are on the crystal's structure and ground state.", "The magnetic order is undecided, since the states that were compared may fill their orbitals differently.", "In its magnetic order, a distortion strains the crystal by up to 0.2%, which is averaged out in the structure that is given.", "The crystal has moments on Ru, which has no U, and in our tests on such compounds the gap in r²SCAN+U was typically a third of HSE06's.", "The ground state leaves out spin–orbit coupling, which is strong on Ru, and can change or remove the moments, and with them the order and any gap."]}, "run_times": {"this_calculation": ["r²SCAN single point with force-theorem magnetic anisotropy, stopped by an error, 3 runs (36 atoms, 54 k-points, spin-polarised): 2.0 to 5.0 min each on 16 vCPUs (AMD EPYC), summing to 9.3 min."]}}